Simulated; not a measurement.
{"formula": "ScCuGa2", "space_group": "Pnma", "property": "Bader charges", "method": {"name": "r²SCAN, with Bader's analysis of the density", "program": "our DFT code", "known_error": "In our tests on over 100 crystals, our DFT code's and VASP's mean charges of an element differed by 0.01 e in the median, and by about 0.3 e at most, in perchlorates, where our DFT code's match a calculation with all the electrons."}, "notes": ["Sites are numbered by element in the order of the structure's list, and are given only where an element's atoms differ by 0.05 e or more.", "A Bader charge is not an oxidation state: in a salt it's usually smaller, and in an alloy it also counts how the atoms share the space.", "Our own script averages the atoms' charges, and gives any maximum of the density on a bond between two like atoms of a non-metal or metalloid to those atoms.", "Electrons between the atoms, as in an electride, count as an atom's unless the density has a maximum there."], "structure": {"cell": {"a": 6.38, "b": 4.114, "c": 9.7}, "sites": [["Sc", "4c", 0.2444, 0.25, 0.1665], ["Cu", "4c", 0.4442, 0.25, 0.901], ["Ga", "4c", 0.0612, 0.25, 0.8409], ["Ga", "4c", 0.2691, 0.25, 0.4597]], "relaxed_in": "r²SCAN", "starting_structure": "a calculated one from the Alexandria database"}, "values": {"mean_charges_e": {"Sc": 1.52, "Cu": -0.5, "Ga": -0.51}, "charges_of_unlike_sites_e": {"Ga1": -0.55, "Ga2": -0.46}, "mean_basin_volumes_Å3": {"Sc": 11.6, "Cu": 15.6, "Ga": 18.2}}, "ground_state": {"method": "r²SCAN", "program": "our DFT code", "energy_above_hull_meV_per_atom": 0, "magnetic_order": "none"}, "run_times": {"this_property": ["Our DFT code, r²SCAN single point with Bader charges (16 atoms, 360 k-points): 30 s on 16 vCPUs (Intel Xeon)."]}}